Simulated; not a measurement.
{"formula": "SrPdCuGa2", "space_group": "P4/nmm", "property": "optical response and colour of a metal", "method": {"name": "r²SCAN", "program": "dft", "known_error": "In our tests on 21 metals, its reflectance near 633 nm missed the measured one by 4 percentage points in the median, but by 19 to 28 in copper, TiN and AuAl₂, and in an earlier test by 38 in VN."}, "notes": ["The spectrum is that of independent particles, without local fields or spin–orbit coupling. The free electrons' damping isn't calculated, but taken as 0.1 eV. The transitions between bands are smeared by 0.1 eV, and their lifetimes, which would smooth peaks and dips, are left out.", "A reflectance is a flat surface's at normal incidence, and the colour is that of its mirror reflection in daylight. They and ε are means over polarisations. The film is free-standing and has that mean ε, and the sunlight is AM1.5G. The sphere is far smaller than the wavelength, and a value for a range is a mean over photon energy.", "r²SCAN puts the filled d bands of Cu too high, so any transitions from them begin too low, in a true metal by some tenths of an eV.", "The lowest plasmon is taken as the first energy at which ε₁ rises through zero with an ε₂ under 2, or under 5 if that zero is sharp. The strongest peak of energy loss can lie far higher. Over 8 eV ε₁ often grazes zero, so the plasmon can be many eV wide, and another zero could have counted. Its energy hasn't been tested against measurement."], "structure": {"origin_choice": 2, "cell": {"a": 4.24, "c": 10.651}, "sites": [["Sr", "2c", 0.25, 0.25, 0.2558], ["Pd", "2a", 0.75, 0.25, 0], ["Cu", "2c", 0.25, 0.25, 0.6279], ["Ga", "2b", 0.75, 0.25, 0.5], ["Ga", "2c", 0.25, 0.25, 0.8691]], "relaxed_in": "r²SCAN", "starting_structure": "a calculated one from the Open Quantum Materials Database"}, "values": {"unscreened_plasma_energy_of_free_electrons_eV": 5.1, "least_unscreened_plasma_energy_over_polarisations_eV": 4.22, "polarisation_of_plasmon_and_onset": "across c", "lowest_plasmon_eV": 11.95, "interband_onset_eV": null, "reflectance_percent": {"450 nm": 60, "550 nm": 71, "633 nm": 76, "650 nm": 76}, "permittivity_at_633_nm": {"ε1": -16, "ε2": 13}, "interband_ε2": {"0.5 eV": 57, "0.75 eV": 54, "1 eV": 39, "1.25 eV": 30, "1.5 eV": 25, "2 eV": 12, "3 eV": 5.3, "5 eV": 6.2}, "plasmonic_quality_−ε1/ε2_at_633_nm": 1.2, "colour_CIELAB": {"L*": 88, "a*": 0, "b*": 10, "C*": 10}, "sunlight_absorbed_by_an_opaque_piece_percent": 29, "daylight_through_a_10_nm_film_percent": 36, "width_of_hyperbolic_range_eV": 0.0, "absorption_of_a_small_sphere_in_water_um2_per_um3": {"400 to 700 nm": 29, "700 to 1350 nm": 3.8}, "mean_interband_ε2_from_800_to_2500_nm": 41}, "ground_state": {"method": "r²SCAN", "program": "dft", "energy_above_hull_meV_per_atom": 35, "magnetic_order": "none"}, "notes_on_the_results": {"notes": ["The free electrons' plasma energy is 5.10 eV (5.5 across c and 4.2 along c). The plasmon is given for light polarised across c, where the crystal conducts best. That polarisation's ε₁ first rises through zero at 6.64 eV, but with an ε₂ of 2.8 that is too damped to count as a plasmon. With such a loss a zero counts only if its width is under a fifth of its energy, and this one's width is 2.60 eV. The lowest zero that is sharp, or has little loss, is the plasmon at 11.95 eV.", "Up to 8 eV, the mean ε₂ of the transitions between bands has a local peak of 6.5 at 4.7 eV. For light polarised across c, the ε₂ of the transitions between bands is already over 1 at 0.3 eV, the lowest energy that is looked at, so no onset is given. A clear window, in which it stays under 1 just above the plasmon, is looked for only where the plasmon lies under 5 eV.", "The absorption of a small sphere of it in water has no strong, clear peak between 0.5 and 5 eV, but rises to 78 μm² per μm³ by 5 eV. The sphere's plasmon needs ε₁ near −3.5 and a small ε₂.", "From 3.37 eV to 4.91 eV, ε₁ is negative for one polarisation and positive for another, and that is the widest of several such stretches. But to count as hyperbolic it has to be larger in size than ε₂ in both, and no such range is 0.05 eV wide. Within that stretch it comes nearest at 3.66 eV, where ε is −2.2 + 4.7i across c and 2.0 + 4.3i along c."]}, "run_times": {"this_property": ["r²SCAN single point with independent-particle optics (10 atoms, 300 k-points, 75-point k-mesh for the optics, 154 bands, k·p interpolation between the k-points): 1.7 min on 4 vCPUs (AMD EPYC)."]}}